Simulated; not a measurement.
{"formula": "LaPd3Al5", "space_group": "Cmcm", "property": "plasma frequency and Fermi velocity", "method": {"name": "r²SCAN", "program": "The DFT code and BoltzTraP2 26.3.1", "known_error": "In our tests on 28 metals, its plasma frequencies missed the measured ones by 13% in the median and were mostly too high, most of all in the magnets Fe and FeSn, at 1.7 and 2.6 times the measured."}, "notes": ["BoltzTraP2 interpolated the bands from 795 irreducible k-points. The sums over the Fermi surface are at 300 K, without spin–orbit coupling. The plasma frequency is Drude's, unscreened. All electrons are taken to have one mean free path λ, which isn't calculated. Correlations that make electrons heavier are left out."], "structure": {"cell": {"a": 4.116, "b": 12.838, "c": 12.607}, "sites": [["La", "4c", 0, 0.1662, 0.25], ["Pd", "4c", 0, 0.8775, 0.25], ["Pd", "8f", 0, 0.39, 0.5396], ["Al", "4a", 0, 0, 0], ["Al", "8f", 0, 0.2003, 0.5626], ["Al", "8f", 0, 0.4448, 0.1494]], "relaxed_in": "r²SCAN", "starting_structure": "a calculated one from the Alexandria database"}, "values": {"plasma_frequency_eV": 4.04, "rms_fermi_velocity_1e5_m_per_s": 5.38, "resistivity_times_mean_free_path_1e-16_ohm_m2": 17.6, "lowest_plasma_frequency_eV": 2.69, "highest_plasma_frequency_eV": 5.18, "resistivity_times_mean_free_path_along_best_axis_1e-16_ohm_m2": 11.6, "resistivity_times_mean_free_path_along_worst_axis_1e-16_ohm_m2": 31.8}, "ground_state": {"method": "r²SCAN", "program": "dft", "energy_above_hull_meV_per_atom": 62, "magnetic_order": "none"}, "notes_on_the_results": {"notes": ["The plasma frequency is 5.18 eV along a, 3.85 along c and 2.69 along b, with a root mean square of 4.04. On their own k-mesh, these sums have 0.40 states per eV and atom at the Fermi level.", "The resistivity times λ is 11.6 × 10⁻¹⁶ Ω m² along a, 18.7 along c and 31.8 along b, with a harmonic mean of 17.6."]}, "run_times": {"this_property": ["r²SCAN single point with band energies, 7 runs (18 atoms, 180 k-points): from 14 s (bands at 54 k-points) to 79 s (bands at 795 k-points) on 16 vCPUs (AMD EPYC), summing to 3.8 min.", "BoltzTraP2, band interpolation and Boltzmann transport, 4 runs (18 atoms, 10 bands): from 4 s (54 irreducible k-points) to 7 s (795 irreducible k-points) on 4 vCPUs (AMD EPYC), summing to 20 s.", "Together these used 62 vCPU-minutes."]}}